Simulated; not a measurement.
{"formula": "MnCrTe4", "space_group": "P2/m", "property": "one free layer's structure and bands, and the energy to peel it off the crystal", "method": {"name": "r²SCAN+rVV10", "program": "dft", "known_error": "Layers with moments or a Hubbard U are all but untested against measurement, and in our tests of r²SCAN+rVV10 on others its exfoliation energies lay within the wide scatter of measurements for three crystals and 35% under the one measurement for a fourth, and of gapless layers only graphene has been compared, whose work function it put 0.3 eV too low."}, "notes": ["Energies are for each Å² that the layer has in the crystal.", "The layer's values leave out spin–orbit coupling.", "The free layer keeps the order of spins that it has within the crystal, though the crystal as a whole is antiferromagnetic, and no other was tried.", "r²SCAN can give a metal moments that the real one lacks, so the layer's may be false, and so may the bands that it has with them.", "The shortest contact between the crystal's layers is Te–Te.", "The layer was relaxed with about 14 Å of vacuum between its images, keeping its symmetry, and wasn't tested for distortions or unstable vibrations. Its cell is converged to about 0.3% by its stress, with any steps made between relaxations in fixed cells.", "The space group and the ground state are the bulk crystal's, as are the sizes of the errors in the later notes, though their warnings about the method hold for the layer too.", "The remaining notes are on the crystal's structure and ground state.", "r²SCAN+rVV10 can give a metal moments that are too large, or that the real one lacks, and can choose the wrong order."], "caution": "Some of these results are doubtful; see the notes after them.", "values": {"exfoliation_energy_meV_per_Å2": 24.4, "exfoliation_energy_meV_per_atom": 108, "exfoliation_energy_without_relaxing_the_layer_meV_per_Å2": 31.6, "layer_band_gap_eV": 0.0, "layer_states_at_fermi_level_per_eV_per_atom": 0.27, "layer_work_function_eV": 5.26, "layer_magnetic_order": "ferromagnetic", "layer_net_moment_μB_per_formula_unit": 5.54, "layer_thickness_between_outermost_nuclei_Å": 3.24, "layer_strain_when_freed_percent": -4.4, "layer_spacing_in_the_crystal_Å": 5.94, "shortest_contact_between_layers_Å": 3.68}, "structure": {"free_layer": {"layer_group_in_its_standard_setting": "p2/m11", "cell": {"a": 3.749, "b": 6.474, "gamma": 90.0}, "columns": ["element", "x", "y", "height_Å", "moment_within_its_sphere_μB"], "atoms": [["Mn", 0.0, 0.0, 0.0, 3.42], ["Cr", 0.5, 0.5, 0.0, 2.97], ["Te", 0.0, 0.3317, -1.622, -0.18], ["Te", 0.5, 0.8356, -1.597, -0.18], ["Te", 0.5, 0.1644, 1.597, -0.18], ["Te", 0.0, 0.6683, 1.622, -0.18]], "relaxed_in": "r²SCAN+rVV10"}, "bulk_crystal": {"cell": {"a": 5.943, "b": 3.922, "c": 6.769, "beta": 90.23}, "sites": [["Mn", "1a", 0, 0, 0], ["Cr", "1f", 0, 0.5, 0.5], ["Te", "2m", 0.2534, 0, 0.335], ["Te", "2n", 0.2461, 0.5, 0.8354]], "relaxed_in": "r²SCAN+rVV10", "starting_structure": "a calculated one from the Alexandria database"}}, "ground_state": {"method": "r²SCAN+rVV10", "program": "dft", "energy_above_hull_meV_per_atom": 0, "magnetic_order": "antiferromagnetic", "kind_of_order_is_decided_in_this_method": false}, "notes_on_the_results": {"notes": ["The layer's energy falls unusually far as it relaxes. That may mean that its electrons have settled in another state than the crystal's, and then its values are false.", "The remaining notes are on the crystal's structure and ground state.", "The magnetic order is undecided, since the lowest states are too close to rank with confidence."]}, "run_times": {"this_property": ["r²SCAN+rVV10 single point, 11 runs (spin-polarised): from 15 s (6 atoms, 135 k-points, cell with vacuum) to 2.8 min (12 atoms, 672 k-points) on 16 vCPUs (AMD EPYC), summing to 18 min.", "r²SCAN+rVV10 relaxation in a fixed cell, 7 runs (6 atoms, 112 k-points, spin-polarised, cell with vacuum): from 18 s (3 steps) to 25 s (4 steps) on 16 vCPUs (AMD EPYC), summing to 2.5 min.", "r²SCAN+rVV10 single point with band energies (6 atoms, 135 k-points, bands at 176 k-points, spin-polarised, cell with vacuum): 42 s on 16 vCPUs (AMD EPYC).", "Together these used 5.7 vCPU-hours."]}}